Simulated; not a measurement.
{"formula": "HfW2", "space_group": "Fd-3m", "property": "electric field gradients and quadrupole couplings", "method": {"name": "r²SCAN", "program": "dft", "known_error": "In our tests on 74 crystals, 83 quadrupole couplings of various elements lay typically 10% from the measured ones, and within 25% four times in five, though small ones can be far off."}, "notes": ["The gradients are for atoms at rest. Vzz is the tensor's principal value of largest size.", "Spin–orbit coupling is left out, which can move the gradients at and beside Hf and W. In our tests it moved some heavy elements' by next to nothing, and Bi's in Bi₂Se₃ by over half.", "We haven't compared a gradient at W with measurement, so the known error doesn't cover it."], "caution": "Some of these results are doubtful; see the notes after them.", "values": {"sites": {"Hf": {"Vzz_1e21_V_per_m2": 0.0}, "W": {"Vzz_1e21_V_per_m2": -12.2, "asymmetry": 0.0, "Vzz_axis": "along ⟨111⟩"}}}, "structure": {"origin_choice": 2, "cell": {"a": 7.587}, "sites": [["Hf", "8a", 0.125, 0.125, 0.125], ["W", "16d", 0.5, 0.5, 0.5]], "relaxed_in": "r²SCAN", "starting_structure": "a measured one from the Crystallography Open Database"}, "ground_state": {"method": "r²SCAN", "program": "dft", "energy_above_hull_meV_per_atom": 0, "magnetic_order": "none"}, "notes_on_the_results": {"notes": ["At W, a coarser mesh of k-points changes the gradient by 6%.", "By Löwdin's projections, W's d orbitals hold 5.05 electrons, and dxy + dx²−y² − (dxz + dyz)/2 − dz² is −0.07, with z along the axis of Vzz. These counts move charge from anions to cations, so they compare only between sites with like neighbours, and to about 0.03 electron. A positive imbalance makes Vzz more positive, but uneven p orbitals, which aren't counted, often outweigh it.", "The remaining notes are on the crystal's structure and ground state.", "Only estimates put some other structures of this formula higher, so one may still be lower. They rest partly on a stored DFT result in the DFT code's r²SCAN, and partly on a structure that a learned potential relaxed, and DFT didn't."]}, "run_times": {"this_property": ["r²SCAN single point with electric field gradients, 2 runs (6 atoms): 6 s (12×12×12 k-mesh) and 8 s (15×15×15 k-mesh) on 4 vCPUs (AMD EPYC).", "r²SCAN single point (6 atoms, 9×9×9 k-mesh): 4 s on 4 vCPUs (AMD EPYC).", "Together these used 72 vCPU-seconds."]}}